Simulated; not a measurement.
{"molecule": "SiMe2(OEt)2", "what": "The cross section and rate for the ionisation of diethoxydimethylsilane by electrons, with its polarisability, in the gas", "formula": "C6H16O2Si", "ligands": {"Me": "methyl", "OEt": "ethoxo"}, "about": "Each species is calculated as one molecule in vacuum, in its lowest form found. Molecules are chosen to fill series, and some have never been made.", "series": ["The ions of Si(OEt)2X2, in the gas", "The ions of SiMe2X2, in the gas", "The ions of SiMeₙ(OEt)2, in the gas", "The ions of SiMe₄₋ₙ(OEt)ₙ, in the gas", "The ions of SiMe2(OEt)ₙ, in the gas"], "method": {"structure": "The lowest form found of the neutral, a singlet, from starts that the learned potential OrbMol-v2 proposed. It was relaxed in ωB97X-D3(BJ), in PySCF.", "cross_section": "The binary-encounter-Bethe (BEB) model of Kim and Rudd (Phys. Rev. A 50, 3954), a formula with no fitted constant, on the binding and kinetic energies of Hartree–Fock orbitals from PySCF 2.15.1. Those are in def2-TZVP. The level with the largest share (53%) of the orbital that ωB97X-D3(BJ)'s ion lacks is moved to ωB97M-V's vertical ionisation energy, as is any that lies above that, and the others keep Hartree–Fock's energies, which are often too deep. The rates depend strongly on those levels, so they're rougher than the peak. It's the total over all the ions that a collision gives, but leaves out excitation followed by autoionisation. Orbitals of like energies are listed together. Atoms beyond Ne have that basis uncontracted, and SBKJC core potentials, after Huo and Kim (Chem. Phys. Lett. 319, 576). Ionisation from those cores is left out.", "on_G₀W₀'s_levels": "The same sum, on ωB97X-D3(BJ)'s orbitals in that basis, with their binding energies from PySCF's G₀W₀ (density-fitted, by analytic continuation), and with no level moved. Each estimates a band of the photoelectron spectrum, without spin–orbit coupling, though beyond about 20 eV a real band often breaks up into satellites. Levels that DFT puts deeper than 40 eV only keep DFT's energies, and are marked so. A level's make-up is Löwdin's, in the free atoms' orbitals.", "dipole_and_polarisability": "ωB97M-V without its VV10 term, in PySCF, with all electrons in x2c-TZVPPall and diffuse functions. The polarisability is the electronic part alone, from the dipole in small static fields."}, "checks_against_measurements": ["On 13 measured peak cross sections of main-group molecules (etchants, CO2 and halides of Si, Ga, Ge and Sn), BEB on Hartree–Fock's levels is off by a mean of 1.54 Å² (20.6%), and it misses the limits that were set beforehand (20% in values, 50% in their differences, and 85% of those with the right sign). Its mean signed error is -9.8%, and its largest is 3.71 Å². Its differences between related molecules are 38% off, and 10 of the 11 that are clearly not zero have the right sign. On those 13, BEB on G₀W₀'s levels is off by 22.7%, and misses the limits too. On 7 more (alcohols, oxides of nitrogen and C2H2), which are too few to judge, the two are off by 12.5% and 20.6%, or 16.1% and 19.5% with a rough value for SiMe4.", "The rates, and the cross sections away from the peak, aren't checked.", "On 240 measured photoelectron bands up to 20 eV, of 50 small closed-shell molecules with no metal (matched in order), G₀W₀ is off by a mean of 0.24 eV (1.6%) and at most 1.0 eV, which passes the limit of 3% that was set beforehand. On 58 measured first bands of closed shells, many with heavy atoms, G₀W₀ is off by a mean of 0.15 eV (1.3%) and at most 0.5 eV, which passes the limit of 3% that was set beforehand. Radicals' aren't checked.", "On 16 measured polarisabilities (of hydrides, halides, three metallocenes and OsO4), ωB97M-V is off by a mean of 0.31 Å³ (3.6%), which passes the limit of 6% that was set beforehand, as do its trends. It had no case like this one, so this counts as unchecked."], "vertical_ionisation_energy_eV": {"ωB97M-V": 9.9, "PBE0-D3(BJ)": 9.46, "r²SCAN-D4": 9.12, "B2GP-PLYP-D3(BJ)": 10.1}, "Hartree–Fock_orbitals_[binding_eV,kinetic_eV,electrons]": [[11.4, 39.1, 2, "moved to the ionisation energy"], [11.9, 51.0, 4], [12.8, 39.4, 4], [13.6, 34.1, 2], [14.3, 33.1, 6], [14.6, 28.6, 4], [15.0, 27.6, 4], [15.4, 26.7, 2], [15.7, 40.3, 2], [16.2, 41.0, 2], [17.2, 32.7, 2], [17.7, 31.7, 2], [18.1, 38.7, 2], [19.2, 38.0, 2], [22.8, 38.6, 4], [25.1, 32.9, 2], [25.8, 31.7, 2], [27.4, 38.5, 4], [36.5, 68.2, 4], [305.6, 435.9, 12], [558.8, 794.4, 4]], "BEB_cross_section_Å²": {"10 eV": 0.0109, "12 eV": 0.271, "15 eV": 1.56, "20 eV": 6.15, "30 eV": 13.4, "50 eV": 20.0, "70 eV": 21.6, "100 eV": 21.4, "200 eV": 17.3, "500 eV": 10.3, "1000 eV": 6.25}, "its_peak": {"eV": 80, "Å²": 21.8}, "BEB_rate_coefficient_for_Maxwellian_electrons_m³_per_s": {"kT = 2 eV": {"value": 2.6e-16, "with_the_methods'_highest_and_lowest_ionisation_energies": [2.5e-16, 3.4e-16]}, "kT = 3 eV": {"value": 2.7e-15, "with_the_methods'_highest_and_lowest_ionisation_energies": [2.6e-15, 3e-15]}, "kT = 5 eV": {"value": 2.1e-14, "with_the_methods'_highest_and_lowest_ionisation_energies": [2.1e-14, 2.3e-14]}, "kT = 10 eV": {"value": 1.3e-13, "with_the_methods'_highest_and_lowest_ionisation_energies": [1.3e-13, 1.3e-13]}}, "on_G₀W₀'s_levels": {"G₀W₀_levels_[binding_eV,kinetic_eV,electrons,make-up]": [[10.3, 53.3, 2, "60% O 2p, 22% C 2p"], [10.6, 48.0, 2, "43% O 2p, 36% C 2p"], [10.6, 55.0, 2, "64% O 2p, 22% C 2p"], [11.7, 43.9, 2, "38% O 2p, 30% C 2p"], [11.8, 38.0, 2, "47% C 2p, 21% O 2p"], [12.8, 35.5, 2, "51% C 2p, 25% H 1s"], [13.4, 33.8, 6, "48% C 2p, 34% H 1s"], [13.8, 29.5, 4, "57% C 2p, 34% H 1s"], [14.2, 27.5, 4, "57% C 2p, 34% H 1s"], [14.5, 31.7, 4, "57% C 2p, 20% H 1s"], [14.8, 38.5, 2, "50% C 2p, 30% O 2p"], [15.9, 30.9, 2, "55% C 2p, 23% H 1s"], [16.3, 30.0, 2, "53% C 2p, 21% H 1s"], [16.6, 38.4, 2, "39% C 2p, 37% O 2p"], [17.5, 37.3, 2, "35% C 2p, 33% O 2p"], [20.5, 39.9, 4, "32% C 2s, 30% H 1s"], [22.2, 33.7, 2, "51% C 2s, 36% H 1s"], [22.7, 32.8, 2, "50% C 2s, 34% H 1s"], [24.1, 39.7, 4, "51% C 2s, 26% H 1s"], [30.9, 67.9, 4, "64% O 2s"], [279.6, 435.5, 12, "99% C 1s", "DFT's"], [522.4, 793.8, 4, "100% O 1s", "DFT's"]], "BEB_cross_section_Å²": {"12 eV": 0.426, "15 eV": 2.46, "20 eV": 7.9, "30 eV": 16.1, "50 eV": 22.9, "70 eV": 24.5, "100 eV": 24.0, "200 eV": 19.2, "500 eV": 11.3, "1000 eV": 6.86}, "its_peak": {"eV": 76, "Å²": 24.6}, "BEB_rate_coefficient_for_Maxwellian_electrons_m³_per_s": {"kT = 2 eV": 3.7e-16, "kT = 3 eV": 3.6e-15, "kT = 5 eV": 2.7e-14, "kT = 10 eV": 1.6e-13}, "agreement": "Its first level, at 10.32 eV, is 4% above ωB97M-V's vertical ionisation energy. Its peak is 13% above that on Hartree–Fock's levels, and its rate at kT = 3 eV is 35% above theirs."}, "in_ωB97M-V": {"dipole_moment_D": 0.41, "mean_polarisability_Å³": 15.9}, "atoms_in_ωB97X-D3(BJ)_Å": "Si 0.000 0.000 0.000; C -1.166 1.244 -0.740; H -1.327 2.093 -0.057; H -0.753 1.634 -1.683; H -2.144 0.793 -0.970; C 1.714 0.662 0.278; H 2.182 0.960 -0.674; H 1.687 1.542 0.940; H 2.355 -0.095 0.756; C -2.021 -2.413 1.469; C -1.823 -0.937 1.783; O -0.505 -0.499 1.489; H -1.901 -2.604 0.391; H -1.285 -3.023 2.015; H -3.031 -2.738 1.769; H -2.563 -0.328 1.230; H -1.994 -0.751 2.856; C 0.408 -3.508 -1.811; C 0.852 -2.392 -0.883; O 0.018 -1.256 -1.073; H 1.057 -4.391 -1.693; H 0.455 -3.178 -2.860; H -0.629 -3.805 -1.591; H 1.903 -2.119 -1.090; H 0.803 -2.728 0.169", "run_times": ["ωB97X-D3(BJ) relaxations of a neutral species, with its vibrations, and its single points in four functionals and with spin–orbit coupling, and its ions at that structure, its Hartree–Fock orbitals and its dipole in small fields, in PySCF (25 atoms): 1,688 s on 8 vCPUs (AMD EPYC).", "ωB97X-D3(BJ) single points of a neutral and its cation, with the neutral's Hartree–Fock orbitals and G0W0 levels, in PySCF (25 atoms): 155 s on 8 vCPUs (AMD EPYC)."]}